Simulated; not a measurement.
{"formula": "Ac2OsO6", "space_group": "P2_1/c", "property": "Bader charges", "method": {"name": "r²SCAN, with Bader's analysis of the density", "program": "our DFT code", "known_error": "In our tests on over 100 crystals, our DFT code's and VASP's mean charges of an element differed by 0.01 e in the median, and by about 0.3 e at most, in perchlorates, where our DFT code's match a calculation with all the electrons."}, "notes": ["Sites are numbered by element in the order of the structure's list, and are given only where an element's atoms differ by 0.05 e or more.", "A Bader charge is not an oxidation state: in a salt it's usually smaller, and in an alloy it also counts how the atoms share the space.", "Our own script averages the atoms' charges, and gives any maximum of the density on a bond between two like atoms of a non-metal or metalloid to those atoms.", "The values leave out spin–orbit coupling.", "The remaining notes are on the crystal's structure and ground state.", "The magnetic orders were compared without spin–orbit coupling, which is strong on Os, and can change which is lowest.", "r²SCAN can choose the wrong magnetic order, or give one to a crystal that really has none."], "caution": "The crystal's structure or ground state is in some doubt; see the notes after the results.", "structure": {"cell": {"a": 5.666, "b": 6.532, "c": 9.118, "beta": 122}, "sites": [["Ac", "4e", 0.2865, 0.0909, 0.7469], ["Os", "2a", 0, 0, 0], ["O", "4e", 0.1165, 0.0449, 0.234], ["O", "4e", 0.1886, 0.7416, 0.0603], ["O", "4e", 0.3385, 0.1452, 0.0457]], "relaxed_in": "r²SCAN", "starting_structure": "a calculated one from the Alexandria database"}, "values": {"mean_charges_e": {"Ac": 2.34, "Os": 2.47, "O": -1.19}, "charges_of_unlike_sites_e": {"O1": -1.15, "O2": -1.18, "O3": -1.24}, "mean_basin_volumes_Å3": {"Ac": 21.6, "Os": 9.9, "O": 15.0}}, "ground_state": {"method": "r²SCAN", "program": "our DFT code", "energy_above_hull_meV_per_atom": 6, "magnetic_order": "antiferromagnetic"}, "notes_on_the_results": {"notes": ["The remaining notes are on the crystal's structure and ground state.", "Without a U, the gap in r²SCAN of a compound with moments on an open d shell can be several times too narrow."]}, "run_times": {"this_property": ["Our DFT code, r²SCAN single point with Bader charges (18 atoms, 126 k-points, spin-polarised): 34 s on 16 vCPUs (AMD EPYC)."]}}